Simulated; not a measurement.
{"formula": "TiS2", "space_group": "P-3m1", "property": "dielectric response", "method": {"name": "r²SCAN perturbation theory for the field, and r²SCAN+rVV10 finite displacements for the vibrations, at 0 K", "program": "dft", "known_error": "In our tests against measurements, in r²SCAN, electronic permittivities over 5, in transition metals' compounds, were typically 16% too high (12 crystals), and static ones over 40 were from 6 to 130% too high, the largest worst (8, mostly measured at room temperature)."}, "notes": ["The indices and the reflectance, at normal incidence, hold well below the gap and above the vibrations, and the polarisability is by Clausius and Mossotti's relation. A single permittivity is a mean over directions, and the single index and the reflectance follow from the mean electronic permittivity. The principal indices are listed lowest first, and the birefringence is their spread.", "Tensors have x along a and y in the plane of a and b, and a Born tensor is that of the atom at its site's listed position, with a row for each direction of the field.", "The listed frequencies are harmonic, at Γ and transverse, with each degenerate set given once. Stability away from Γ wasn't calculated."], "caution": "Some of these results are doubtful; see the notes after them.", "structure": {"cell": {"a": 3.411, "c": 5.74}, "sites": [["Ti", "1a", 0, 0, 0], ["S", "2d", "1/3", "2/3", 0.2448]], "relaxed_in": "r²SCAN+rVV10", "starting_structure": "a calculated one from the Alexandria database"}, "values": {"static_permittivity": 107, "electronic_permittivity": 16.1, "ionic_permittivity": 91.1, "refractive_index": 4.01, "principal_refractive_indices": [2.806, 4.497, 4.497], "birefringence": 1.692, "reflectance_below_the_gap": 0.361, "electronic_polarisability_Å3_per_formula_unit": 11.5, "static_permittivity_tensor": [[156, 0, 0], [0, 156, 0], [0, 0, 8.76]], "electronic_permittivity_tensor": [[20.2, 0, 0], [0, 20.2, 0], [0, 0, 7.87]], "born_charges_e": [{"site": "Ti", "mean": 6.02, "tensor": [[8.03, 0, 0], [0, 8.03, 0], [0, 0, 2.01]]}, {"site": "S", "mean": -3.01, "tensor": [[-4.01, 0, 0], [0, -4.01, 0], [0, 0, -1.01]]}], "infrared_active_frequencies_cm-1": [121, 377], "permittivity_that_each_adds": [90.8, 0.29], "other_optical_frequencies_cm-1": [250, 343], "highest_polar_longitudinal_frequency_cm-1": 398}, "measured": ["Measured: electronic permittivity 13.7 (in the basal plane, infrared reflectivity).", "Measured: refractive index 3.7.", "Measured: refractive index 3.79 (at 589 nm, only one index listed).", "Measured: static permittivity 80.1 (in the basal plane, lattice plus electronic part, without free carriers, infrared reflectivity)."], "ground_state": {"method": "r²SCAN+rVV10", "program": "dft", "energy_above_hull_meV_per_atom": 0, "magnetic_order": "none"}, "notes_on_the_results": {"notes": ["The least direct gap is only 0.61 eV in r²SCAN+rVV10, whose gaps are usually too narrow, so the electronic permittivity and the figures that grow with it may be too large. In our tests r²SCAN's ε∞ was 7% above measurement in GaAs, but 29% in Cu₂O, whose band edge has d states.", "Of the 91.1 that the ions add to the mean permittivity, 90.8 comes from the vibration at 121 cm⁻¹ (kinetic energy 57% Ti and 43% S). The polar vibrations' mean frequency, weighted by what each adds and taken over inverse squares, is 121 cm⁻¹.", "The lowest optical vibration's kinetic energy is 57% Ti and 43% S, and the highest one's 57% Ti and 43% S.", "With so narrow a gap the electronic permittivity can be far off.", "The structure's symmetry forbids piezoelectricity.", "The remaining notes are on the crystal's structure and ground state.", "The crystal's relaxation began in space group C2/m with 6 atoms in the primitive cell, and ended within 0.03 Å of the higher symmetry of space group P-3m1.", "In r²SCAN+rVV10, a gap as narrow as this crystal's is often half the real one, or less."]}, "run_times": {"this_property": ["r²SCAN+rVV10 finite-difference Γ-point phonons with their ground state (3 atoms, 847 k-points): 11 s on 16 vCPUs (AMD EPYC).", "r²SCAN DFPT permittivity and Born charges with their ground state (3 atoms, 847 k-points, 1,372-point k-mesh for the density and further k-points of its own for the field's response): 73 s on 4 vCPUs (AMD EPYC).", "Together these used 7.8 vCPU-minutes."]}}